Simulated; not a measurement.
{"formula": "BaPtP2", "space_group": "P2/m", "property": "electric field gradients and quadrupole couplings", "method": {"name": "r²SCAN", "program": "dft", "known_error": "In our tests on 74 crystals, 83 quadrupole couplings of various elements lay typically 10% from the measured ones, and within 25% four times in five, though small ones can be far off."}, "notes": ["The gradients are for atoms at rest. Vzz is the tensor's principal value of largest size. A coupling is the size of eQVzz/h, for the isotope's tabulated quadrupole moment Q (Stone, IAEA, INDC(NDS)-0833, 2021).", "Spin–orbit coupling is left out, which can move the gradients at and beside Pt. In our tests it moved some heavy elements' by next to nothing, and Bi's in Bi₂Se₃ by over half."], "caution": "Some of these results are doubtful; see the notes after them.", "structure": {"cell": {"a": 4.583, "b": 3.919, "c": 5.282, "beta": 98.8}, "sites": [["Ba", "1a", 0, 0, 0], ["Pt", "1g", 0.5, 0, 0.5], ["P", "2n", 0.2359, 0.5, 0.5998]], "relaxed_in": "r²SCAN", "starting_structure": "a calculated one from the Alexandria database"}, "values": {"sites": {"Ba": {"Vzz_1e21_V_per_m2": -7.3, "asymmetry": 0.12, "Vzz_axis": "at 39° to its shortest bond (to P)", "isotope": "137Ba", "quadrupole_coupling_size_MHz": 41.7, "highest_NQR_line_MHz": 20.9}, "Pt": {"Vzz_1e21_V_per_m2": null}, "P": {"Vzz_1e21_V_per_m2": 7.34, "asymmetry": 0.42}}}, "ground_state": {"method": "r²SCAN", "program": "dft", "energy_above_hull_meV_per_atom": 47, "magnetic_order": "none"}, "notes_on_the_results": {"notes": ["In 10²¹ V/m², Vzz comes out as +40.7 (asymmetry 0.42) at Pt. That isn't given as a value, since it's what is left of large parts that cancel, on which our codes have disagreed.", "At P, a coarser mesh of k-points may change the gradient by up to a quarter, or by 0.04 × 10²¹ V/m² where it is small."]}, "run_times": {"this_property": ["r²SCAN single point with electric field gradients, 2 runs (4 atoms): 14 s (4,158 k-points) and 22 s (10,800 k-points) on 16 vCPUs (AMD EPYC)."]}}